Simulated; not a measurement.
{"formula": "AgCuIn2Sn2S8", "space_group": "Imm2", "property": "refractive index and optical absorption", "method": {"name": "r²SCAN by independent particles, moved to HSE06's gap, without excitons, local fields, phonons or spin–orbit coupling", "program": "dft", "known_error": "In our tests on 54 crystals with direct gaps over 1.2 eV, it missed the refractive index measured below the gap by 3% on average, while Abbe numbers were about a quarter too high, and absorption near the edge was often only half the measured."}, "notes": ["The onsets share the error of HSE06's gap. In our tests on 80 compounds of Cu or Ag, HSE06 missed the measured gap by 0.35 eV on average, and was usually too narrow.", "The remaining notes are on the crystal's structure and ground state.", "r²SCAN puts Cu's and Ag's filled d levels too high, so such a compound's gap is typically 0.6 to 1.1 eV too narrow, and can close."], "values": {"refractive_index_at_long_wavelengths": 2.75, "electronic_permittivity": 7.56, "refractive_index_at_589_nm": 3.0, "refractive_index_at_589_nm_by_polarisation": {"along a": 2.98, "along b": 3.04, "along c": 2.99}, "birefringence_at_long_wavelengths": 0.035, "birefringence_at_589_nm": 0.057, "abbe_number": null, "onset_of_direct_absorption_at_1_per_μm_eV": 1.54, "onset_above_band_gap_eV": 0.16, "onset_of_direct_absorption_at_10_per_μm_eV": 2.33, "direct_absorption_at_589_nm_per_μm": 8.1, "efficiency_of_an_ideal_solar_cell_0.5_μm_thick_by_direct_absorption_percent": 27.2}, "structure": {"cell": {"a": 7.56, "b": 7.547, "c": 10.67}, "sites": [["Ag", "2a", 0, 0, 0], ["Cu", "2b", 0, 0.5, 0.2332], ["In", "4d", 0, 0.2488, 0.6172], ["Sn", "4c", 0.25, 0, 0.3679], ["S", "4c", 0.2437, 0, 0.6101], ["S", "4c", 0.267, 0, 0.1305], ["S", "4d", 0, 0.2427, 0.3669], ["S", "4d", 0, 0.2672, 0.8636]], "relaxed_in": "r²SCAN", "starting_structure": "a calculated one from the Materials Project"}, "ground_state": {"method": "r²SCAN", "program": "dft", "energy_above_hull_meV_per_atom": 9, "magnetic_order": "none"}, "notes_on_the_results": {"notes": ["Every transition is moved up by 0.66 eV, which makes the least direct gap 1.52 eV, as in HSE06. The band gap in HSE06 is 1.38 eV, and without phonons nothing is absorbed between the two.", "The transition across r²SCAN's least direct gap, at Γ, is allowed: its Kane energy 2|p|²/m is 3.28 eV, as a mean over polarisations (2.1 along a, 4.1 along b and 3.7 along c). That is summed over the 3 transitions within about 0.03 eV of the lowest.", "The polarisations' onsets lie close together: their spread, from where one reaches 1 per μm to where all do, is 0.03 eV.", "Up to 9 eV, the mean ε₂, smoothed, has peaks of 3.3 at 3.5 eV and 11 at 5.8 eV.", "Light of 589 nm lies above the direct gap, so the index there is the real part of a complex one, which we haven't tested and which can change fast with the wavelength. The mean index doesn't rise from 656 nm to 486, where it is 3.01 and 2.92, so it has no Abbe number.", "Sunlight (AM1.5G) offers 33.6 mA/cm² above the band gap of 1.38 eV, of which a film 500 nm thick on a mirror, with no reflection at its front, absorbs 27.4 by direct transitions. With only the radiative loss of a perfect absorber with that gap, a film's efficiency would be 27.2%."]}, "run_times": {"this_property": ["HSE06 single point with band energies (14 atoms, 48 k-points, bands at 6 k-points): 53 s on 16 vCPUs (AMD EPYC).", "r²SCAN single point with independent-particle optics, 2 runs (14 atoms, 5×5×5 k-mesh): 79 s (1 k-point for the optics, 21 empty bands) and 24 min (58 empty bands) on 4 vCPUs (AMD EPYC).", "Together these used 1.9 vCPU-hours."]}}